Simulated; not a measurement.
{"formula": "(NH4)4HgBr6", "space_group": "P4/mnc", "property": "Bader charges", "method": {"name": "r²SCAN+rVV10, with Bader's analysis of the density", "program": "our DFT code", "known_error": "In our tests on over 100 crystals, our DFT code's and VASP's mean charges of an element differed by 0.01 e in the median, and by about 0.3 e at most, in perchlorates, where our DFT code's match a calculation with all the electrons."}, "notes": ["Sites are numbered by element in the order of the structure's list, and are given only where an element's atoms differ by 0.05 e or more.", "A Bader charge is not an oxidation state: in a salt it's usually smaller, and in an alloy it also counts how the atoms share the space.", "Our own script averages the atoms' charges, and gives any maximum of the density on a bond between two like atoms of a non-metal or metalloid to those atoms.", "The values leave out spin–orbit coupling.", "The remaining notes are on the crystal's structure and ground state.", "In a crystal of molecules, the gap in r²SCAN+rVV10 was typically 35 to 45% narrower than by G₀W₀ in our tests."], "structure": {"cell": {"a": 9.006, "c": 8.802}, "sites": [["N", "8g", 0.1443, 0.6443, 0.25], ["H", "16i", 0.0549, 0.6427, 0.1762], ["H", "16i", 0.142, 0.741, 0.3111], ["Hg", "2a", 0, 0, 0], ["Br", "4e", 0, 0, 0.2883], ["Br", "8h", 0.1351, 0.3246, 0]], "relaxed_in": "r²SCAN+rVV10", "starting_structure": "a calculated one from the Materials Project"}, "values": {"mean_charges_e": {"N": -1.16, "H": 0.48, "Hg": 0.71, "Br": -0.63}, "charges_of_unlike_sites_e": {"Br1": -0.47, "Br2": -0.71}, "mean_basin_volumes_Å3": {"N": 14.9, "H": 3.0, "Hg": 23.0, "Br": 37.7}}, "ground_state": {"method": "r²SCAN+rVV10", "program": "our DFT code", "energy_above_hull_meV_per_atom": 3, "magnetic_order": "none"}, "run_times": {"this_property": ["Our DFT code, r²SCAN+rVV10 single point with Bader charges (54 atoms, 54 k-points): 23 s on 16 vCPUs (AMD EPYC)."]}}